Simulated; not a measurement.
{"formula": "NaCa4(BO3)3", "space_group": "Ama2", "property": "orbital make-up of the electronic states", "method": {"name": "r²SCAN, with Löwdin's projections of the states", "program": "our DFT code", "known_error": "In our tests on 61 crystals, our DFT code and VASP agreed within 0.05 eV on a centre and 1 point on a share nine times in ten, but another choice of orbitals often changes a share by 10 to 60% of itself, and typically moves a centre by 0.1 eV, or by 0.3 for an early metal's d and 0.7 for a metal's p."}, "notes": ["Our DFT code projects the states on free atoms' orbitals, made orthogonal by Löwdin's method, and our own script averages over energy, so counts and shares are approximate.", "A shell's centre is the mean energy of the middle 80% of its filled states, over all its element's atoms, and its marks are the means around their 10% and 90% points. Its count includes its share of the bonds, so a formally empty shell has one too.", "What a shell has below the lowest energy that is counted, as in the 2s bands of N, O and F, is left out, so its count can be short.", "Energies are from the valence-band top, and states are counted down to −12 eV. A shell may have gaps between its marks, so its centre is a mean and needn't be a level. Weight in a distant band can pull a mark far out, and the centre too.", "The shares of the highest filled and the lowest empty state are means over any states that are degenerate with them. Those within 0.3 eV can differ, since a flatter band nearby can outweigh that state.", "The empty d shell of Ca is projected on for the shares, and not for the counts.", "The d shell of Ca is wide enough to take in part of the neighbours' states, so its weight in the filled states can be too high.", "The remaining notes are on the crystal's structure and ground state.", "The gap in r²SCAN is typically 20 to 30% too narrow, by our tests."], "caution": "Some of these results are doubtful; see the notes after them.", "values": {"filled_shells": {"B 2p": {"electrons_per_atom": 1.1, "centre_eV": -4.16, "lower_mark_eV": -4.8, "upper_mark_eV": -3.1}, "O 2p": {"electrons_per_atom": 5.1, "centre_eV": -2.46, "lower_mark_eV": -5.1, "upper_mark_eV": -0.6}}, "shares_within_0.3_eV_of_the_valence_band_top_percent": {"O 2p": 95, "Ca 3d": 3, "the rest": 1}, "shares_within_0.3_eV_of_the_conduction_band_bottom_percent": {"Ca 3d": 20, "O 2p": 4, "B 2p": 1, "the rest": 75}, "shares_of_the_highest_filled_state_percent": {"O 2p": 96, "Ca 3d": 3, "the rest": 1}, "shares_of_the_lowest_empty_state_percent": {"Ca 3d": 18, "O 2p": 2, "B 2p": 1, "the rest": 79}}, "structure": {"cell": {"a": 10.655, "b": 11.205, "c": 6.469}, "sites": [["Na", "4b", 0.25, 0.0727, 0.0051], ["Ca", "4a", 0, 0, 0.4318], ["Ca", "4b", 0.25, 0.3497, 0.205], ["Ca", "8c", 0.0282, 0.2861, 0.5719], ["B", "4a", 0, 0, 0.8558], ["B", "4b", 0.25, 0.1217, 0.4189], ["B", "4b", 0.25, 0.3286, 0.7792], ["O", "4a", 0, 0, 0.0672], ["O", "4b", 0.25, 0.0458, 0.5828], ["O", "4b", 0.25, 0.3602, 0.5744], ["O", "8c", 0.0284, 0.3964, 0.2506], ["O", "8c", 0.1389, 0.161, 0.3255], ["O", "8c", 0.1386, 0.3107, 0.885]], "relaxed_in": "r²SCAN", "starting_structure": "a measured one from the Crystallography Open Database"}, "ground_state": {"method": "r²SCAN", "program": "our DFT code", "energy_above_hull_meV_per_atom": 3, "magnetic_order": "none"}, "notes_on_the_results": {"notes": ["The rest of the states lies in shells that aren't named, such as most elements' outer s, or in no orbital, as between the atoms. At the conduction-band bottom it is so large that the named shells are a poor description. Most metals' empty p shells aren't projected on, so their neighbours' counts and shares take in part of that weight."]}, "run_times": {"this_property": ["Our DFT code, r²SCAN single point with density of states, 2 runs (34 atoms, 75 k-points, 600-point k-mesh for the density of states): 2.1 to 2.5 min each on 16 vCPUs (AMD EPYC).", "Of these, the runs added for the analysis of the shells (methods run: r²SCAN) used 34 vCPU-minutes.", "Of these, the runs added for the analysis of the band edges (methods run: r²SCAN) used 39 vCPU-minutes.", "A calculation may also rest on runs that weren't added for it."]}}